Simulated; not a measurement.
{"formula": "Ca3(BH4)3(BO3)", "space_group": "Cmc2_1", "property": "Seebeck coefficient against doping and temperature", "of": {"carriers": "holes"}, "method": {"name": "Boltzmann equation at a constant relaxation time, on HSE06's bands with spin–orbit coupling, as our own script fitted them to its levels and r²SCAN's", "program": "The DFT code and BoltzTraP2 26.3.1", "known_error": "In our only tests with gaps over 1 eV in r²SCAN, on three oxides and TiCoSb, whose gaps reach 2.2 eV, it fell short of all 14 measured coefficients, typically by a third. Our checks add no k-points between the lines that a note describes, so a value can occasionally be off by several times what they show, above all where many bands cross near an edge, as in a supercell."}, "notes": ["Each mass is that of one parabolic band with as many holes and the same conductivity or Seebeck coefficient.", "The values without an axis are for grains of all orientations side by side.", "While one sign of carrier conducts, the coefficient depends on how the relaxation time changes with energy, and not on its length. The second set of values has scattering in proportion to the density of states, which in doped crystals missed measurements by more, nearly always falling short, and sometimes had the wrong sign.", "The highest power factor is sought among the dopings of 10¹⁷ to 10²¹ per cm³ that give the coefficient the carriers' own sign, and leave the Fermi level within 0.5 eV of the gap.", "Doping only moves the Fermi level in the static crystal's bands, which is crude at 10²¹ per cm³. Phonon drag and polarons are left out, and whether the crystal can be so doped or so heated isn't calculated.", "The remaining notes are on the crystal's structure and ground state.", "The gap in r²SCAN is typically 20 to 30% too narrow, by our tests."], "values": {"net_doping_per_cm3": [1e+18, 1e+19, 1e+20, 1e+21], "seebeck_coefficient_microvolt_per_K": {"300 K": [637, 439, 246, 83], "600 K": [715, 516, 319, 128], "900 K": [746, 548, 349, 150]}, "seebeck_coefficient_with_scattering_by_density_of_states_microvolt_per_K": {"300 K": [583, 385, 192, 35], "600 K": [662, 464, 267, 79], "900 K": [704, 506, 308, 111]}, "seebeck_coefficient_by_axis_microvolt_per_K": {"a": {"300 K": [639, 441, 248, 85], "600 K": [715, 517, 320, 127], "900 K": [745, 546, 348, 148]}, "b": {"300 K": [635, 437, 244, 78], "600 K": [708, 510, 312, 119], "900 K": [740, 541, 343, 143]}, "c": {"300 K": [632, 434, 240, null], "600 K": [null, null, null, null], "900 K": [null, null, null, null]}}, "conductivity_over_relaxation_time_1e18_per_ohm_m_s": {"300 K": [0.01, 0.1, 1.0, 8.0], "600 K": [0.0074, 0.074, 0.73, 6.0], "900 K": [0.0053, 0.053, 0.52, 4.4]}, "conductivity_over_relaxation_time_by_axis_1e18_per_ohm_m_s": {"a": {"300 K": [0.02, 0.2, 2.0, 16], "600 K": [0.015, 0.15, 1.4, 12], "900 K": [0.011, 0.11, 1.0, 8.7]}, "b": {"300 K": [0.0063, 0.063, 0.62, 4.9], "600 K": [0.0045, 0.045, 0.44, 3.5], "900 K": [0.0031, 0.031, 0.3, 2.5]}, "c": {"300 K": [0.0043, 0.042, 0.41, null], "600 K": [null, null, null, null], "900 K": [null, null, null, null]}}, "fermi_level_below_the_valence_band_top_eV": {"300 K": [-0.13, -0.07, 0.0, 0.1], "600 K": [-0.32, -0.2, -0.08, 0.07], "900 K": [-0.54, -0.36, -0.18, 0.02]}, "conductivity_mass_in_electron_masses": {"300 K": [2.8, 2.8, 2.8, 3.5], "600 K": [3.8, 3.8, 3.9, 4.7], "900 K": [5.3, 5.3, 5.4, 6.4]}, "seebeck_mass_in_electron_masses": {"300 K": [3.0, 3.0, 3.0, 2.9], "600 K": [2.8, 2.8, 2.7, 2.4], "900 K": [2.4, 2.4, 2.3, 2.0]}, "highest_power_factor_over_relaxation_time_1e10_W_per_m_K2_s": {"300 K": 7.4, "600 K": 11, "900 K": 11}, "doping_at_that_power_factor_per_cm3": {"300 K": 3e+20, "600 K": 5e+20, "900 K": 6e+20}, "seebeck_coefficient_at_that_power_factor_microvolt_per_K": {"300 K": 155, "600 K": 184, "900 K": 197}, "gap_of_these_bands_eV": 6.39}, "structure": {"cell": {"a": 8.937, "b": 7.999, "c": 11.748}, "sites": [["Ca", "4a", 0, 0.0793, 0], ["Ca", "8b", 0.2318, 0.2217, 0.2684], ["H", "4a", 0, 0.3508, 0.7928], ["H", "4a", 0, 0.4105, 0.3339], ["H", "8b", 0.1088, 0.4879, 0.1932], ["H", "8b", 0.1245, 0.2405, 0.4523], ["H", "8b", 0.1623, 0.3356, 0.979], ["H", "8b", 0.1799, 0.1238, 0.5945], ["H", "8b", 0.2442, 0.3575, 0.5643], ["B", "4a", 0, -0.001, 0.7758], ["B", "4a", 0, 0.4931, 0.754], ["B", "8b", 0.2235, 0.2213, 0.5216], ["O", "4a", 0, 0.1233, 0.1932], ["O", "8b", 0.1329, 0.0485, 0.8241]], "relaxed_in": "r²SCAN", "starting_structure": "a calculated one from the Materials Project"}, "ground_state": {"method": "r²SCAN", "program": "dft", "energy_above_hull_meV_per_atom": 0, "magnetic_order": "none"}, "notes_on_the_results": {"notes": ["The bands are r²SCAN's, corrected by a fit to HSE06's own levels at 37 k-points. Near the edges the fit misses a point that is left out of it by about 2 meV, on average.", "The bands have a gap of 6.39 eV, against a gap of 5.22 eV in r²SCAN with spin–orbit coupling.", "Within 0.3 eV of their top, the valence bands have maxima at Γ (one valley) and at the zone-boundary point k = (0, 0, 0.5) (one valley, 0.04 eV lower). Here k is in the reciprocal axes of the conventional cell. Valleys with a barrier of under 15 meV between them count as one. Where two bands cross, the interpolation can make the crossing look like a valley.", "The sums count the calculated bands' states within 1.2 eV of the band edges, with BoltzTraP2's limit on the Fermi function's argument (fd._FD_XMAX) set to 60. For the second set, our script finds the mean squared velocity at each energy in bins of 0.005 meV, on up to eight randomly shifted k-meshes.", "BoltzTraP2 interpolated the bands from 297 k-points that symmetry leaves distinct, and misses further points near the edges by about 1 meV. The crystal's lattice planes lie up to 11.7 Å apart, so each k-point near a band edge was put on a line of 16 across the zone, at right angles to those planes. As a check, the sums were repeated with lines of half as many, and with a Fourier series that is smoother from one line to the next, each time with other random shifts. That changes the given tables of Seebeck coefficients and conductivities by 5% or less, with a coefficient's size taken as at least 86 μV/K and at most 500. Any that it changes by over 5%, or doesn't give, is null, as is an axis's coefficient wherever its conductivity is. So is any mass or power factor that rests on one, or itself changes by over 10%, or whose best doping isn't settled."]}, "run_times": {"this_property": ["r²SCAN+SOC single point with band energies, 4 runs (44 atoms, 32 k-points): from 29 s (bands at 4 k-points) to 95 s (bands at 52 k-points) on 16 vCPUs (AMD EPYC), summing to 3.7 min.", "Gaussian-process model of a hybrid's correction to the bands, 3 runs: 1 to 2 s each on 4 vCPUs (Intel Xeon), summing to 5 s.", "HSE06+SOC single point with band energies, 3 runs (44 atoms, 16 k-points, light settings): from 2.5 min (bands at 9 k-points) to 2.9 min (bands at 12 k-points) on 32 vCPUs (AMD EPYC), summing to 8.1 min.", "r²SCAN+SOC single point with band energies, 3 runs (44 atoms, 32 k-points): from 5.3 min (bands at 82 k-points) to 6.7 min (bands at 81 k-points) on 16 vCPUs (Intel Xeon), summing to 18 min.", "BoltzTraP2, band interpolation and Boltzmann transport, 3 runs (44 atoms, 38 bands): from 51 s (163 irreducible k-points) to 74 s (297 irreducible k-points) on 4 vCPUs (Intel Xeon), summing to 3.1 min.", "BoltzTraP2, band interpolation and search for valleys (44 atoms, 38 bands, 59 irreducible k-points): 4 s on 4 vCPUs (Intel Xeon).", "Together these used 10 vCPU-hours."]}}